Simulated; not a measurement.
{"formula": "BeSiN2", "space_group": "I-42d", "property": "point defect", "of": {"defect": "Li on Be's site"}, "method": {"name": "DD-RSH-CAM supercell at one k-point, with the atoms held where r²SCAN left them after a search in PBEsol, and corrected for its size", "program": "VASP 6.6.1, with our DFT code for the band gap and the permittivities, and pydefect 0.10.1 for the correction", "known_error": "Four deep acceptors' levels were 0.4 to 1.2 eV deeper than measured."}, "notes": ["Charges from +3 to −1 were calculated, in a supercell of 96 atoms whose images lie 9.5 Å apart. There, at one mean-value k-point, away from Γ, VASP relaxed 17 defect structures with PBEsol, and then, with r²SCAN, the best at each charge that the defect held. A relaxation stops, often at its first step in the second functional, once it is predicted to gain under 4 meV more in the first or 8 meV in the second, and that gain is counted. One that runs out of steps may have up to 50 meV left. The size correction (after Kumagai and Oba) uses a static permittivity of 8.2 to 8.4 by axis.", "VASP then ran DD-RSH-CAM on four of the defect's structures and on the perfect cell, with the atoms held. Those are the states that were stable in r²SCAN or might become so, and the hybrid hasn't tested any other charge. The valence-band top is the perfect cell's highest level, moved by r²SCAN's step from its k-point to the true top, and the gap of 5.8 eV is DD-RSH-CAM's by our DFT code. DD-RSH-CAM's share of exact exchange falls from 100% at short range to 23% at long range, which is the inverse of the crystal's electronic permittivity, and is half way between at 0.3 Å.", "Only the nearest neighbours are listed, so longer bonds may be left out.", "The remaining notes are on the crystal's structure and ground state.", "The gap in r²SCAN is typically 20 to 30% too narrow, by our tests."], "caution": "Some of these results are doubtful; see the notes after them.", "structure": {"cell": {"a": 4.051, "c": 8.116}, "sites": [["Be", "4a", 0, 0, 0], ["Si", "4b", 0, 0, 0.5], ["N", "8d", 0.2558, 0.25, 0.125]], "relaxed_in": "r²SCAN", "starting_structure": "a calculated one from the Alexandria database"}, "values": {"host_band_gap_eV": 5.81, "stable_charges": null, "transition_levels": [{"charges": "+2/0", "above_valence_band_eV": null, "below_conduction_band_eV": null}, {"charges": "0/-1", "above_valence_band_eV": 1.6, "below_conduction_band_eV": 4.21}]}, "ground_state": {"method": "r²SCAN", "program": "our DFT code", "energy_above_hull_meV_per_atom": 0, "magnetic_order": "none"}, "notes_on_the_results": {"notes": ["As the Fermi level rises through the gap, the defect's charge seems to go from +2 to 0, then −1. (+2/0) isn't settled: at a charge of +1, a further electron may well be held like the one before it, but this method can't show by how much. Whatever that state's energy, the charges +2 and 0 cross 0.04 eV above the valence-band top and 5.77 eV below the conduction-band bottom. The charge of 0 may not be stable at all, since the state at a charge of +1 may lie lower. (0/−1) lies 1.60 eV above the valence-band top and 4.21 eV below the conduction-band bottom.", "Counting from the valence-band top, the study from r²SCAN's energies, in HSE06's gap of 4.9 eV, has (0/−1) at 1.35 eV. That puts (0/−1) 3.52 eV below HSE06's conduction-band bottom. That study's energy at a charge of 0 isn't plain r²SCAN's, whose self-interaction tends to spread a carrier. The trapped hole's energy is taken from its orbital, as calculated in the same structure without that carrier.", "At a charge of −1, it has 4 N at 1.91 Å, where Be had 4 N at 1.77 Å. At a charge of 0, with one unpaired electron and 66% of the atoms' spin on one N, it has 4 N at 1.87 to 2.08 Å, where Be had 4 N at 1.77 Å. At a charge of +2, with one unpaired electron and 82% of the atoms' spin on two N, it has 4 N at 1.78 to 1.94 Å, where Be had 4 N at 1.77 Å, and lies 0.4 Å off the site, and 2 N atoms have moved 0.8 Å off their sites, and two N have formed a bond of 1.44 Å.", "At a charge of +2, DD-RSH-CAM leaves a force of 1.5 eV/Å, net of any in the perfect cell, on an atom, so that state might gain up to some tenths of an eV by relaxing. With self-interaction taken out, the study in r²SCAN traps a hole 1.35 eV from the valence-band top, at a charge of 0. Methods can differ by half an eV or more on such a carrier, even on one structure.", "No starting structure put a second hole into the first one's distortion, so a state with two may lie lower than any here, which would deepen its level or add one.", "Another form of this crystal is 2 meV per atom lower, so this one may be unstable to a distortion that this supercell can't hold."]}, "run_times": {"this_property": ["Our DFT code, r²SCAN DFPT permittivity and Born charges with their ground state (8 atoms, 128 k-points, further k-points of its own for the field's response): 7 s on 4 vCPUs (AMD EPYC).", "Our DFT code, RPA@r²SCAN dielectric matrix at one q-point with its ground state (8 atoms, 9 k-points, 598 empty bands, 150 eV screening cutoff): 9 s on 4 vCPUs (Intel Xeon).", "Our DFT code, DD-RSH-CAM single point (8 atoms, 75 k-points): 6 s on 16 vCPUs (Intel Xeon).", "Our DFT code, DD-RSH-CAM's screened stand-in single point with band energies (8 atoms, 75 k-points, bands at 1 k-point): 9 s on 16 vCPUs (Intel Xeon).", "Our DFT code, r²SCAN single point (8 atoms, 128 k-points): 5 s on 4 vCPUs (Intel Xeon).", "Our DFT code, HSE06 single point with band energies (8 atoms, 75 k-points, bands at 1 k-point): 8 s on 16 vCPUs (Intel Xeon).", "Our DFT code, r²SCAN single point with band energies (8 atoms, 245 k-points, bands at 4 k-points): 5 s on 4 vCPUs (Intel Xeon).", "Our DFT code, r²SCAN DFPT Γ-point phonons, permittivity and Born charges with their ground state (8 atoms, 128 k-points, further k-points of its own for the field's response): 17 s on 4 vCPUs (AMD EPYC).", "pydefect, finite-size charge corrections, 26 runs: 2 to 4 s each on 4 vCPUs, summing to 59 s.", "Its runs, timed or not, include those on the perfect crystal, and the semilocal search for the defect's structures."]}}